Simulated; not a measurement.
{"formula": "Bi2Te2O7", "space_group": "C2/m", "property": "pair of antisites", "of": {"defect": "Bi and Te on each other's sites", "charge": 0}, "method": {"name": "r²SCAN supercell, relaxed in a fixed cell", "program": "dft", "known_error": "It wasn't checked against measurement; in our tests larger cells changed it by up to 0.52 eV, and may change it by more where the two atoms aren't neighbours or leave their sites."}, "notes": ["Only the neutral defect was calculated, though in a crystal with a gap a charged one may cost less.", "The values leave out spin–orbit coupling.", "The remaining notes are on the crystal's structure and ground state.", "With spin–orbit coupling a gap in r²SCAN is usually too narrow, so it needn't be nearer the real one than the gap without."], "values": {"energy_to_exchange_two_nearby_atoms_eV": null}, "structure": {"cell": {"a": 8.161, "b": 7.837, "c": 5.853, "beta": 98.38}, "sites": [["Bi", "4g", 0, 0.277, 0], ["Te", "4i", 0.2463, 0, 0.5756], ["O", "2c", 0, 0, 0.5], ["O", "4i", 0.4999, 0, 0.2273], ["O", "8j", 0.2331, 0.1877, 0.7768]], "relaxed_in": "r²SCAN", "starting_structure": "a calculated one from the Alexandria database"}, "ground_state": {"method": "r²SCAN", "program": "dft", "energy_above_hull_meV_per_atom": 52, "magnetic_order": "none"}, "notes_on_the_results": {"notes": ["Its energy isn't settled. Of the 36 atoms over 5.1 Å away, it moves 1 by more than the 0.5 Å that is allowed. The largest such move is O's 0.55 Å, so the supercell may be too small for it, or the crystal unstable. In a supercell of 88 atoms that repeats every 11.7 Å, the calculation gave 0.19 eV for the exchange of Bi–Te (3.47 Å). The swap is set against the supercell relaxed without it, which lies 0.13 eV under the undistorted crystal. A lone swap's energy in this crystal may be very different, so nothing here counts as a value. A learned potential (PET-OMat) finds the crystal itself ready to distort, as DFT does, so DFT started from the undistorted crystal. Other minima weren't looked for, and one may be lower.", "The remaining notes are on the crystal's structure and ground state.", "The crystal lies 52 meV per atom above another structure of this formula, one from the Materials Project in space group Pbcn.", "Without spin–orbit coupling, a wide gap in r²SCAN of an oxide of Bi is typically within about 10% of the measured edge of absorption."]}, "run_times": {"this_property": ["The learned potential PET-OMat, relaxations of a supercell with an antisite pair (88 atoms, 1 defect position): 2.1 min on 16 vCPUs (AMD EPYC).", "r²SCAN relaxation in a fixed cell, 2 runs (88 atoms, 4 k-points): 37 s (7 steps) and 55 s (11 steps) on 16 vCPUs (AMD EPYC).", "r²SCAN single point, 4 runs (88 atoms): from 35 s (4 k-points, spin-polarised) to 52 s (12 k-points) on 16 vCPUs (AMD EPYC), summing to 2.9 min.", "r²SCAN single point, 2 runs (11 atoms): 8 s (32 k-points) and 11 s (96 k-points) on 4 vCPUs (Intel Xeon).", "Together these used 1.8 vCPU-hours.", "Its runs, timed or not, include those on the perfect crystal."]}}